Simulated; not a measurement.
{"formula": "C8H13ClN4O3", "space_group": "C2", "property": "band gap under pressure", "method": {"name": "r²SCAN+rVV10, from cells of slightly less and more volume with the shape and atoms relaxed, at 0 K", "program": "dft", "known_error": "In our tests of r²SCAN on nine mostly stiff crystals without moments, the gap's dE/d ln V was on average 1.0 eV from the measured one and its dE/dP 7 meV per GPa, though a soft crystal's error per GPa can be many times that."}, "notes": ["Its molecules, chains or layers are only weakly bound to one another, so the modulus, and any slope per GPa, is rough.", "The remaining notes are on the crystal's structure and ground state.", "In a crystal of molecules, the gap in r²SCAN+rVV10 was typically 35 to 45% narrower than by G₀W₀ in our tests."], "caution": "Some of these results are doubtful; see the notes after them.", "structure": {"cell": {"a": 16.655, "b": 6.795, "c": 9.593, "beta": 107.99}, "sites": [["C", "4c", 0.0186, 0, 0.2095], ["C", "4c", 0.097, 0.9935, 0.3434], ["C", "4c", 0.1038, 0.4737, 0.2336], ["C", "4c", 0.124, 0.5139, 0.4698], ["C", "4c", 0.1299, 0.0885, 0.8434], ["C", "4c", 0.1881, 0.4552, 0.3045], ["C", "4c", 0.1998, 0.1249, 0.7739], ["C", "4c", 0.2416, 0.9285, 0.7574], ["H", "4c", 0.0087, 0.8559, 0.1555], ["H", "4c", 0.0014, 0.5309, 0.3113], ["H", "4c", 0.0302, 0.1032, 0.1303], ["H", "4c", 0.0459, 0.0609, 0.638], ["H", "4c", 0.0692, 0.466, 0.1186], ["H", "4c", 0.1133, 0.5372, 0.5742], ["H", "4c", 0.1738, 0.1916, 0.6661], ["H", "4c", 0.1927, 0.8343, 0.6874], ["H", "4c", 0.197, 0.8185, 0.1869], ["H", "4c", 0.2031, 0.7028, 0.0339], ["H", "4c", 0.2298, 0.3851, 0.8876], ["H", "4c", 0.2337, 0.3551, 0.1367], ["H", "4c", 0.2571, 0.4666, 0.5395], ["O", "4c", 0.0916, 0.0463, 0.4642], ["O", "4c", 0.1463, 0.0838, 0.9778], ["O", "4c", 0.1648, 0.9334, 0.3219], ["N", "4c", 0.0538, 0.0568, 0.7475], ["N", "4c", 0.0657, 0.5102, 0.3387], ["N", "4c", 0.1989, 0.4811, 0.4516], ["N", "4c", 0.238, 0.764, 0.1328], ["Cl", "4c", 0.1172, 0.5687, 0.8412]], "relaxed_in": "r²SCAN+rVV10", "starting_structure": "a measured one from the Crystallography Open Database"}, "values": {"gap_slope_with_pressure_meV_per_GPa": -10.6, "gap_slope_with_log_volume_eV": 0.19, "least_direct_gap_slope_with_log_volume_eV": 0.19, "hydrostatic_bulk_modulus_GPa": 17.9}, "ground_state": {"method": "r²SCAN+rVV10", "program": "dft", "energy_above_hull_meV_per_atom": 147, "band_gap_eV": 4.68, "magnetic_order": "none"}, "notes_on_the_results": {"notes": ["With 2% less and more volume (steps of 0.02 in ln V), and the shape and atoms relaxed, the pressure changes by +0.38 and −0.34 GPa, which is a bulk modulus of 17.9 GPa. Each 1% of volume changes a by 0.14%, b by 0.64% and c by 0.35%, and the angles too.", "The r²SCAN+rVV10 gap changes by −6 meV when squeezed and by +2 meV when stretched, so dE/d ln V is 0.19 eV and dE/dP is −10.6 meV per GPa. The two sides differ, so that slope is rough.", "The gap stays direct, so the least direct gap has nearly the same slope.", "A slope of under 1 eV in the volume is within the method's error, so even its sign is unsure."]}, "run_times": {"this_property": ["r²SCAN+rVV10 relaxation in a fixed cell, 7 runs (58 atoms, 100 k-points): from 51 s (1 step) to 3.3 min (9 steps) on 16 vCPUs (Intel Xeon), summing to 16 min.", "r²SCAN+rVV10 single point with band energies, 3 runs (58 atoms, 30 k-points, bands at 26 k-points): 24 to 36 s each on 16 vCPUs (Intel Xeon), summing to 87 s.", "Together these used 4.8 vCPU-hours."]}}